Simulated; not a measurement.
{"formula": "CaPb2P2", "space_group": "P6_3/mmc", "property": "orbital make-up of the electronic states", "method": {"name": "r²SCAN+rVV10, with Löwdin's projections of the states", "program": "our DFT code", "known_error": "In our tests on 61 crystals, our DFT code and VASP agreed within 0.05 eV on a centre and 1 point on a share nine times in ten, but another choice of orbitals often changes a share by 10 to 60% of itself, and typically moves a centre by 0.1 eV, or by 0.3 for an early metal's d and 0.7 for a metal's p."}, "notes": ["Our DFT code projects the states on free atoms' orbitals, made orthogonal by Löwdin's method, and our own script averages over energy, so counts and shares are approximate.", "A shell's centre is the mean energy of the middle 80% of its filled states, over all its element's atoms, and its marks are the means around their 10% and 90% points. Its count includes its share of the bonds, so a formally empty shell has one too.", "Energies are from the valence-band top, and states are counted down to −17 eV. A shell may have gaps between its marks, so its centre is a mean and needn't be a level. Weight in a distant band can pull a mark far out, and the centre too.", "The shares of the highest filled and the lowest empty state are means over any states that are degenerate with them. Those within 0.3 eV can differ, since a flatter band nearby can outweigh that state.", "The rest of the states lies in shells that aren't named, such as most elements' outer s, or in no orbital, as between the atoms. Most metals' empty p shells aren't projected on, so their neighbours' counts and shares take in part of that weight.", "The empty d shell of Ca is projected on for the shares, and not for the counts.", "The d shell of Ca is wide enough to take in part of the neighbours' states, so its weight in the filled states can be too high.", "These states are calculated without spin–orbit coupling, which would split Pb 6p.", "The remaining notes are on the crystal's structure and ground state.", "Without spin–orbit coupling, the gap in r²SCAN+rVV10 of a compound of Pb, Bi or Po can be far wider than the real one, as it is in PbTe and Bi₂Te₃."], "values": {"filled_shells": {"Pb 6s": {"electrons_per_atom": 1.8, "centre_eV": -8.32, "lower_mark_eV": -11.7, "upper_mark_eV": -3.1}, "Pb 6p": {"electrons_per_atom": 2.0, "centre_eV": null, "lower_mark_eV": null, "upper_mark_eV": -1.7}, "P 3p": {"electrons_per_atom": 4.1, "centre_eV": -2.77, "lower_mark_eV": -5.9, "upper_mark_eV": -1.4}}, "shares_within_0.3_eV_of_the_valence_band_top_percent": {"P 3p": 68, "Pb 6s": 13, "Pb 6p": 11, "Ca 3d": 3, "the rest": 4}, "shares_within_0.3_eV_of_the_conduction_band_bottom_percent": {"Pb 6p": 52, "P 3p": 21, "Pb 6s": 6, "Ca 3d": 1, "the rest": 20}, "shares_of_the_highest_filled_state_percent": {"P 3p": 74, "Pb 6s": 15, "Pb 6p": 8, "the rest": 3}, "shares_of_the_lowest_empty_state_percent": {"Pb 6p": 55, "P 3p": 16, "Pb 6s": 7, "Ca 3d": 1, "the rest": 23}}, "structure": {"cell": {"a": 4.038, "c": 20.968}, "sites": [["Ca", "2a", 0, 0, 0], ["Pb", "4f", "1/3", "2/3", 0.1538], ["P", "4f", "1/3", "2/3", 0.5839]], "relaxed_in": "r²SCAN+rVV10", "starting_structure": "a calculated one, made by putting other elements into a structure from the Materials Project or the Crystallography Open Database and relaxing it with the learned potential PET-OMat"}, "ground_state": {"method": "r²SCAN+rVV10", "program": "our DFT code", "energy_above_hull_meV_per_atom": 32, "magnetic_order": "none"}, "notes_on_the_results": {"notes": ["Part of Pb 6p lies far down, among the s bands, which pull its lower mark down to −10.1 eV, and can pull its centre too, which comes out at −3.63 eV, so neither is given as a value.", "The remaining notes are on the crystal's structure and ground state.", "The crystal lies 32 meV per atom above another structure of this formula, one from Alexandria in space group R-3m."]}, "run_times": {"this_property": ["Our DFT code, r²SCAN+rVV10 single point with density of states, 2 runs (10 atoms, 243 k-points, 768-point k-mesh for the density of states): 21 to 24 s each on 16 vCPUs (Intel Xeon).", "Of these, the runs added for the analysis of the shells (methods run: r²SCAN+rVV10) used 5.6 vCPU-minutes.", "Of these, the runs added for the analysis of the band edges (methods run: r²SCAN+rVV10) used 6.4 vCPU-minutes.", "A calculation may also rest on runs that weren't added for it."]}}